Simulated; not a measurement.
{"formula": "WPt5Zn4", "space_group": "P4/mmm", "property": "Bader charges", "method": {"name": "r²SCAN, with Bader's analysis of the density", "program": "our DFT code", "known_error": "In our tests on over 100 crystals, our DFT code's and VASP's mean charges of an element differed by 0.01 e in the median, and by about 0.3 e at most, in perchlorates, where our DFT code's match a calculation with all the electrons."}, "notes": ["Sites are numbered by element in the order of the structure's list, and are given only where an element's atoms differ by 0.05 e or more.", "A Bader charge is not an oxidation state: in a salt it's usually smaller, and in an alloy it also counts how the atoms share the space.", "Our own script averages the atoms' charges, and gives any maximum of the density on a bond between two like atoms of a non-metal or metalloid to those atoms.", "Electrons between the atoms, as in an electride, count as an atom's unless the density has a maximum there.", "The values leave out spin–orbit coupling."], "structure": {"cell": {"a": 2.807, "c": 18.274}, "sites": [["W", "1a", 0, 0, 0], ["Pt", "1d", 0.5, 0.5, 0.5], ["Pt", "2h", 0.5, 0.5, 0.1051], ["Pt", "2h", 0.5, 0.5, 0.3049], ["Zn", "2g", 0, 0, 0.2076], ["Zn", "2g", 0, 0, 0.4024]], "relaxed_in": "r²SCAN", "starting_structure": "a calculated one from the Alexandria database"}, "values": {"mean_charges_e": {"W": 1.0, "Pt": -0.71, "Zn": 0.64}, "charges_of_unlike_sites_e": {"Pt1": -0.66, "Pt2": -0.78, "Pt3": -0.67, "Zn1": 0.61, "Zn2": 0.67}, "mean_basin_volumes_Å3": {"W": 13.3, "Pt": 17.9, "Zn": 10.3}}, "ground_state": {"method": "r²SCAN", "program": "our DFT code", "energy_above_hull_meV_per_atom": 18, "magnetic_order": "none"}, "run_times": {"this_property": ["Our DFT code, r²SCAN single point with Bader charges (10 atoms, 676 k-points): 37 s on 4 vCPUs (AMD EPYC)."]}}